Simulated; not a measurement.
{"formula": "IrPdSb", "space_group": "P2_1/m", "property": "plasma frequency and Fermi velocity", "method": {"name": "r²SCAN", "program": "The DFT code and BoltzTraP2 26.3.1", "known_error": "In our tests on 28 metals, its plasma frequencies missed the measured ones by 13% in the median and were mostly too high, most of all in the magnets Fe and FeSn, at 1.7 and 2.6 times the measured."}, "notes": ["BoltzTraP2 interpolated the bands from 540 irreducible k-points. The sums over the Fermi surface are at 300 K, without spin–orbit coupling. The plasma frequency is Drude's, unscreened. All electrons are taken to have one mean free path λ, which isn't calculated. Correlations that make electrons heavier are left out."], "structure": {"cell": {"a": 4.14, "b": 4.051, "c": 6.361, "beta": 96.1}, "sites": [["Ir", "2e", 0.2495, 0.25, 0.4976], ["Pd", "2e", 0.8305, 0.25, 0.8454], ["Sb", "2e", 0.705, 0.25, 0.2373]], "relaxed_in": "r²SCAN", "starting_structure": "a calculated one from the Alexandria database"}, "values": {"plasma_frequency_eV": 3.05, "rms_fermi_velocity_1e5_m_per_s": 5.68, "resistivity_times_mean_free_path_1e-16_ohm_m2": 31.1, "lowest_plasma_frequency_eV": 2.89, "highest_plasma_frequency_eV": 3.22, "resistivity_times_mean_free_path_along_best_axis_1e-16_ohm_m2": 28.2, "resistivity_times_mean_free_path_along_worst_axis_1e-16_ohm_m2": 33.6}, "ground_state": {"method": "r²SCAN", "program": "dft", "energy_above_hull_meV_per_atom": 91, "magnetic_order": "none"}, "notes_on_the_results": {"notes": ["The plasma frequency is 3.22 eV along b, 3.03 at 13° from the normal to the bc plane and 2.89 at 13° from c, with a root mean square of 3.05. On their own k-mesh, these sums have 0.19 states per eV and atom at the Fermi level.", "The resistivity times λ is 28.2 × 10⁻¹⁶ Ω m² along b, 31.9 at 10° from the normal to the bc plane and 33.6 at 10° from c, with a harmonic mean of 31.1."]}, "run_times": {"this_property": ["r²SCAN single point with band energies (6 atoms, 400 k-points, bands at 196 k-points): 21 s on 4 vCPUs (AMD EPYC).", "r²SCAN single point with band energies, 2 runs (6 atoms, 400 k-points): 9 s (bands at 540 k-points) and 9 s (bands at 320 k-points) on 16 vCPUs (AMD EPYC).", "BoltzTraP2, band interpolation and Boltzmann transport, 2 runs (6 atoms, 5 bands): 6 s (196 irreducible k-points) and 6 s (540 irreducible k-points) on 4 vCPUs (AMD EPYC).", "Together these used 7.0 vCPU-minutes."]}}